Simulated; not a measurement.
{"formula": "Na2S", "space_group": "Fm-3m", "property": "the elastic constants, and the bulk, shear and Young's moduli", "method": {"name": "small strains, starting from the crystal as relaxed in optB88-vdW", "program": "VASP 6.6.1", "run_in": "optB88-vdW", "as_run": ["VASP strained the relaxed crystal, in optB88-vdW."], "in_general": "The cell is strained slightly along each independent direction, its atoms are relaxed, and the elastic constants are read from the stresses, in the ground state's own method and magnetic order. The moduli are Hill's means for a dense polycrystal at 0 K. They say how a perfect crystal gives at first, and nothing of when it yields or breaks. Our DFT code, VASP or ABINIT gives the forces and stresses, and our own scripts fit the constants to them. Outside our DFT code they also relax the atoms, and they correct VASP's stress for its cutoff."}, "notes": ["VASP strained the relaxed crystal, in optB88-vdW."], "values": {"bulk_modulus_in_GPa": 30, "shear_modulus_in_GPa": 19, "Young's_modulus_in_GPa": 47}, "structure": {"cell": {"a": 6.515}, "sites": [["Na", "8c", 0.25, 0.25, 0.25], ["S", "4a", 0, 0, 0]], "relaxed_in": "optB88-vdW", "starting_structure": "a measured one from the Crystallography Open Database"}, "notes_on_the_results": {"notes": ["Elastic constants in GPa (atoms relaxed under strains of about 1%): C₁₁ = 55.8, C₁₂ = 17.1, C₄₄ = 18.4.", "A polycrystal, by Hill's mean: bulk modulus 30.0 GPa, shear modulus 18.8 GPa, Young's modulus 46.6 GPa, Poisson's ratio 0.24."]}, "run_times": {"this_calculation": ["The learned potential PET-OMat, finite-difference Hessian to precondition DFT's relaxation, 2 runs (3 atoms): 10 to 11 s each on 4 vCPUs (AMD EPYC).", "VASP, optB88-vdW relaxation in a fixed cell for the elastic constants, 2 runs (3 atoms, 7×7×7 k-mesh, 2 steps): 33 to 38 s each on 16 vCPUs (Intel Xeon).", "Together these used 20 vCPU-minutes."]}}